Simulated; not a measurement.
{"formula": "MnFePt6", "space_group": "P4/mmm", "property": "Bader charges", "method": {"name": "r²SCAN, with Bader's analysis of the density", "program": "our DFT code", "known_error": "In our tests on over 100 crystals, our DFT code's and VASP's mean charges of an element differed by 0.01 e in the median, and by about 0.3 e at most, in perchlorates, where our DFT code's match a calculation with all the electrons."}, "notes": ["Sites are numbered by element in the order of the structure's list, and are given only where an element's atoms differ by 0.05 e or more.", "A Bader charge is not an oxidation state: in a salt it's usually smaller, and in an alloy it also counts how the atoms share the space.", "Our own script averages the atoms' charges, and gives any maximum of the density on a bond between two like atoms of a non-metal or metalloid to those atoms.", "Electrons between the atoms, as in an electride, count as an atom's unless the density has a maximum there.", "The values leave out spin–orbit coupling.", "The remaining notes are on the crystal's structure and ground state.", "r²SCAN can give a metal moments that are too large, or that the real one lacks, and can choose the wrong order."], "structure": {"cell": {"a": 3.896, "c": 7.818}, "sites": [["Mn", "1a", 0, 0, 0], ["Fe", "1b", 0, 0, 0.5], ["Pt", "1c", 0.5, 0.5, 0], ["Pt", "1d", 0.5, 0.5, 0.5], ["Pt", "4i", 0, 0.5, 0.2539]], "relaxed_in": "r²SCAN", "starting_structure": "a calculated one from the Alexandria database"}, "values": {"mean_charges_e": {"Mn": 1.12, "Fe": 1.06, "Pt": -0.36}, "charges_of_unlike_sites_e": {"Pt1": -0.4, "Pt2": -0.33, "Pt3": -0.36}, "mean_basin_volumes_Å3": {"Mn": 9.6, "Fe": 9.5, "Pt": 16.6}}, "ground_state": {"method": "r²SCAN", "program": "our DFT code", "energy_above_hull_meV_per_atom": 0, "magnetic_order": "ferromagnetic"}, "run_times": {"this_property": ["Our DFT code, r²SCAN single point with Bader charges (8 atoms, 784 k-points, spin-polarised): 79 s on 4 vCPUs (AMD EPYC)."]}}